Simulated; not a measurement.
{"formula": "In4Te3", "space_group": "Pnnm", "property": "relaxed structure and ground state", "method": {"name": "r²SCAN", "program": "ABINIT 10.8.3", "in_general": "The crystal is relaxed with density functional theory in ABINIT, a plane-wave PAW code, using r²SCAN, a meta-GGA functional, with spin. DFT starts from a learned potential's guess (PET-MAD or PET-OMat) where that lies near the starting structure, and from the starting structure too where the guess goes far. A few collinear magnetic orders are tried wherever a moment survives, and the relaxation keeps the starting symmetry unless such an order lowers it. All this is at 0 K, for perfectly ordered crystals, without zero-point energy, spin–orbit coupling, a Hubbard U or long-range dispersion forces. ABINIT's PAW files are the JTH set, which was made with PBE.", "caveats": ["Spin–orbit coupling, which is left out, may narrow or close this gap. In our tests on 257 tellurides, pooled over methods from PBE and r²SCAN to hybrids and G₀W₀, it took 0.2 eV off the gap in the median, and up to 0.6."]}, "values": {"volume_Å3_per_atom": 33.17, "density_g_per_cm3": 6.02, "formation_energy_eV_per_atom": -0.402, "band_gap_eV": 0.35, "least_direct_gap_eV": 0.35, "magnetic_order": "none"}, "structure": {"cell": {"a": 12.965, "b": 16.082, "c": 4.455}, "sites": [["In", "4g", 0.0286, 0.1877, 0], ["In", "4g", 0.1096, 0.4301, 0], ["In", "4g", 0.1461, 0.0417, 0], ["In", "4g", 0.1537, 0.7158, 0], ["Te", "4g", 0.3529, 0.4302, 0], ["Te", "4g", 0.3589, 0.0993, 0], ["Te", "4g", 0.3601, 0.7768, 0]], "relaxed_in": "r²SCAN", "starting_structure": "a measured one from the Crystallography Open Database", "before_relaxation": {"space_group": "Pnnm", "cell": {"a": 12.756, "b": 15.63, "c": 4.441}, "sites": [["In", "4g", 0.0248, 0.1831, 0], ["In", "4g", 0.1019, 0.4276, 0], ["In", "4g", 0.1459, 0.036, 0], ["In", "4g", 0.1551, 0.7154, 0], ["Te", "4g", 0.3519, 0.4223, 0], ["Te", "4g", 0.3605, 0.0965, 0], ["Te", "4g", 0.3626, 0.7739, 0]]}}, "measured": ["Measured at an unlisted temperature: a = 12.756 Å, b = 15.630 Å and c = 4.441 Å (Hogg and Sutherland, Acta Crystallographica B 29, 2483, 1973; COD 2106339). The relaxed volume is 4.9% larger. In the measured cell, the relaxed fractional coordinates put every atom within 0.13 Å of its measured place."], "notes_on_the_results": {"notes": ["Relaxed In₄Te₃: space group Pnnm, 28 atoms in the primitive cell, 33.17 Å³ per atom, 6.02 g/cm³", "Neighbours: In1 has 2 In at 2.80 and 2.83 Å and 2 Te at 3.02 Å [2 more Te at 3.71 Å]. In2 has 5 Te (1 at 3.15, 2 at 3.35 and 2 at 3.54 Å) and 1 In at 3.62 Å [2 more Te at 3.97 Å]. In3 and In4 have 1 In at 2.80 to 2.83 Å and 3 Te at 2.85 to 2.92 Å [InTe₃, with angles of 100, 101, 102 and 106°]. Te1 has 3 In (2 at 2.86 and 1 at 3.15 Å). Te2 has 5 In (1 at 2.91, 2 at 2.92 and 2 at 3.54 Å). Te3 has 5 In (1 at 2.85, 2 at 3.02 and 2 at 3.35 Å).", "DFT ends in this structure both from the starting structure and from a learned potential's guess.", "Formation energy: −0.402 eV per atom, from fcc In (space group Fm-3m) and trigonal Te (space group P3_121).", "Magnetism: no moments survive from a start with parallel spins.", "Band gap (r²SCAN): 0.35 eV, direct, at Γ. Spin–orbit coupling, which is left out, may narrow or close this gap. In our tests on 257 tellurides, pooled over methods from PBE and r²SCAN to hybrids and G₀W₀, it took 0.2 eV off the gap in the median, and up to 0.6."]}, "run_times": {"this_calculation": ["The learned potential PET-MAD, first guess at the structure, which DFT may not use (28 atoms): 17 s on 4 vCPUs (AMD EPYC).", "ABINIT, r²SCAN single point, 2 runs (28 atoms, 6 k-points, spin-polarised, light settings): 13 to 15 min each on 16 vCPUs (AMD EPYC).", "The learned potential PET-OMat, finite-difference Hessian to precondition DFT's relaxation, 3 runs (28 atoms): 11 to 15 s each on 4 vCPUs (AMD EPYC), summing to 39 s.", "ABINIT, r²SCAN relaxation, 3 runs (28 atoms): from 32 min (6 k-points, 5 steps) to 90 min (12 k-points, 5 steps) on 16 vCPUs (AMD EPYC), summing to 2.8 h.", "ABINIT, r²SCAN single point with band energies (28 atoms, 24 k-points, bands at 70 k-points): 44 min on 16 vCPUs (AMD EPYC).", "Together these used 64 vCPU-hours."]}}